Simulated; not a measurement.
{"formula": "Mg6PtZn5", "space_group": "P2/m", "property": "electric field gradients and quadrupole couplings", "method": {"name": "r²SCAN", "program": "dft", "known_error": "These runs use's own PAW data, which differ from the ground state's."}, "notes": ["The gradients are for atoms at rest. Vzz is the tensor's principal value of largest size. A coupling is the size of eQVzz/h, for the isotope's tabulated quadrupole moment Q (Stone, IAEA, INDC(NDS)-0833, 2021). A site's number counts its element's sites in the structure's order.", "Spin–orbit coupling is left out, which can move the gradients at and beside Pt. In our tests it moved some heavy elements' by next to nothing, and Bi's in Bi₂Se₃ by over half.", "We haven't compared a gradient at Pt with measurement, so the known error doesn't cover it."], "caution": "Some of these results are doubtful; see the notes after them.", "structure": {"cell": {"a": 4.667, "b": 6.301, "c": 7.233, "beta": 107.69}, "sites": [["Mg", "2i", 0, 0.2427, 0], ["Mg", "4o", 0.2904, 0.2453, 0.674], ["Pt", "1d", 0.5, 0, 0], ["Zn", "1e", 0.5, 0.5, 0], ["Zn", "2m", 0.2309, 0, 0.3348], ["Zn", "2n", 0.2247, 0.5, 0.3413]], "relaxed_in": "r²SCAN", "starting_structure": "a calculated one from the Alexandria database"}, "values": {"sites": {"Mg1": {"Vzz_1e21_V_per_m2": 0.73, "asymmetry": 0.92, "isotope": "25Mg", "quadrupole_coupling_size_MHz": 3.53, "highest_NQR_line_MHz": 0.945}, "Mg2": {"Vzz_1e21_V_per_m2": -0.83, "asymmetry": 0.1, "isotope": "25Mg", "quadrupole_coupling_size_MHz": 3.99, "highest_NQR_line_MHz": 1.19}, "Pt": {"Vzz_1e21_V_per_m2": -4.79, "asymmetry": 0.02, "Vzz_axis": "towards a neighbouring Zn"}, "Zn1": {"Vzz_1e21_V_per_m2": 1.17, "asymmetry": 0.85, "isotope": "67Zn", "quadrupole_coupling_size_MHz": 3.45, "highest_NQR_line_MHz": 0.935}, "Zn2": {"Vzz_1e21_V_per_m2": -1.19, "asymmetry": 0.39, "isotope": "67Zn", "quadrupole_coupling_size_MHz": 3.51, "highest_NQR_line_MHz": 1.02}, "Zn3": {"Vzz_1e21_V_per_m2": -0.89, "asymmetry": 0.51, "isotope": "67Zn", "quadrupole_coupling_size_MHz": 2.64, "highest_NQR_line_MHz": 0.756}}}, "ground_state": {"method": "r²SCAN", "program": "dft", "energy_above_hull_meV_per_atom": 71, "magnetic_order": "none"}, "notes_on_the_results": {"notes": ["At Pt, a coarser mesh of k-points changes the gradient by 7%.", "By Löwdin's projections in the DFT code, Pt's d orbitals hold 9.48 electrons, and dxy + dx²−y² − (dxz + dyz)/2 − dz² is +0.03, with z along the axis of Vzz. These counts move charge from anions to cations, so they compare only between sites with like neighbours, and to about 0.03 electron. A positive imbalance makes Vzz more positive, but uneven p orbitals, which aren't counted, often outweigh it.", "The gradient at Pt is what is left of large parts that cancel.", "At Mg1, Mg2, Zn1, Zn2 and Zn3, a coarser mesh of k-points may change the gradient by up to a quarter, or by 0.04 × 10²¹ V/m² where it is small.", "Where the asymmetry is near 1, Vzz's sign and axis say little."]}, "run_times": {"this_property": ["r²SCAN single point with electric field gradients (12 atoms, 924 k-points): 90 s on 4 vCPUs (Intel Xeon).", "r²SCAN single point with electric field gradients on a coarser k-mesh as a check (12 atoms, 440 k-points): 31 s on 4 vCPUs (Intel Xeon).", "r²SCAN single point (12 atoms, 440 k-points): 19 s on 16 vCPUs (AMD EPYC).", "Together these used 13 vCPU-minutes."]}}